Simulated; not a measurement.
{"formula": "C12H21NO4", "space_group": "P1", "property": "spin–orbit splittings at the band edges", "method": {"name": "r²SCAN with spin–orbit coupling", "program": "dft", "known_error": "In our tests on 11 semiconductors with no atom heavier than tellurium, r²SCAN's split-off energies were typically 5% under the measured ones (in Carrier and Wei, arXiv:cond-mat/0403409), while its gaps are usually too narrow, and its spin splittings have had only one test against measurement (Sakano et al., arXiv:1205.3005)."}, "notes": ["The bands, and so the gap, were made self-consistent with spin–orbit coupling, with no atom moved.", "Coordinates of k are in the reciprocal axes of the conventional cell.", "The remaining notes are on the crystal's structure and ground state.", "In a crystal of molecules, the gap in r²SCAN+rVV10 was typically 35 to 45% narrower than by G₀W₀ in our tests."], "structure": {"cell": {"a": 5.985, "b": 10.873, "c": 11.296, "alpha": 118.14, "beta": 99.38, "gamma": 93.7}, "sites": [["C", "1a", 0, 0, 0], ["C", "1a", -0.0145, 0.4542, 0.4638], ["C", "1a", -0.0092, 0.6277, 0.707], ["C", "1a", 0.0666, 0.5826, 0.0057], ["C", "1a", 0.1324, 0.5372, 0.6086], ["C", "1a", 0.1829, 0.2956, 0.0609], ["C", "1a", 0.2435, 0.9075, 0.2078], ["C", "1a", 0.2477, 0.7763, 0.468], ["C", "1a", 0.2489, 0.4398, 0.651], ["C", "1a", 0.315, 0.1984, 0.0961], ["C", "1a", 0.33, 0.1222, 0.6777], ["C", "1a", 0.4527, 0.1149, 0.9914], ["C", "1a", 0.4709, 0.2802, 0.2384], ["C", "1a", 0.4544, 0.7333, 0.7069], ["C", "1a", 0.5008, 0.8257, 0.5487], ["C", "1a", 0.539, 0.6946, 0.4191], ["C", "1a", 0.5801, 0.1037, 0.6763], ["C", "1a", 0.6127, 0.9626, 0.5595], ["C", "1a", 0.6873, 0.5143, 0.0432], ["C", "1a", 0.7104, 0.2211, 0.6637], ["C", "1a", 0.8289, 0.6212, 0.022], ["C", "1a", 0.8362, 0.7685, 0.144], ["C", "1a", 0.9838, 0.8909, 0.1482], ["C", "1a", 0.999, 0.0268, 0.2858], ["H", "1a", 0.0526, 0.4764, 0.9188], ["H", "1a", 0.0752, 0.3454, 0.1344], ["H", "1a", 0.0765, 0.2396, 0.957], ["H", "1a", 0.0804, 0.384, 0.3917], ["H", "1a", 0.0934, 0.6919, 0.811], ["H", "1a", 0.157, 0.5834, 0.0983], ["H", "1a", 0.171, 0.6548, -0.0134], ["H", "1a", 0.1177, 0.3583, 0.6397], ["H", "1a", 0.3058, 0.3793, 0.0691], ["H", "1a", 0.2948, 0.8241, 0.2286], ["H", "1a", 0.2337, 0.0408, 0.6886], ["H", "1a", 0.2442, 0.1181, 0.5826], ["H", "1a", 0.361, 0.9383, 0.159], ["H", "1a", 0.3468, 0.4968, 0.757], ["H", "1a", 0.3451, 0.0522, 0.8885], ["H", "1a", 0.3755, 0.3402, 0.3159], ["H", "1a", 0.3207, 0.225, 0.7637], ["H", "1a", 0.3628, 0.3866, 0.5829], ["H", "1a", 0.5393, 0.0448, 0.0208], ["H", "1a", 0.5152, 0.5397, 0.0523], ["H", "1a", 0.6019, 0.3543, 0.2376], ["H", "1a", 0.5841, 0.1879, -0.0106], ["H", "1a", 0.5569, 0.2094, 0.2668], ["H", "1a", 0.5705, 0.6044, 0.4331], ["H", "1a", 0.5518, 0.9594, 0.4611], ["H", "1a", 0.6704, 0.407, 0.9578], ["H", "1a", 0.6536, 0.7145, 0.3626], ["H", "1a", 0.6866, 0.9007, 0.7542], ["H", "1a", 0.661, 0.7922, 0.1444], ["H", "1a", 0.6614, 0.1107, 0.7741], ["H", "1a", 0.6455, 0.2122, 0.5632], ["H", "1a", 0.7698, 0.5149, 0.1376], ["H", "1a", 0.6914, 0.3255, 0.7429], ["H", "1a", 0.7403, 0.6184, 0.9276], ["H", "1a", 0.7965, 0.9581, 0.569], ["H", "1a", 0.7713, 0.8309, 0.952], ["H", "1a", 0.8995, 0.7675, 0.2402], ["H", "1a", 0.8398, 0.3884, 0.4633], ["H", "1a", 0.8509, 0.5592, 0.7086], ["H", "1a", 0.893, 0.214, 0.6733], ["H", "1a", 0.9173, 0.6976, 0.6724], ["H", "1a", 0.9239, 0.5265, 0.4288], ["O", "1a", 0.0615, 0.805, 0.4833], ["O", "1a", 0.1559, 0.098, 0.1094], ["O", "1a", 0.2234, 0.0306, 0.3368], ["O", "1a", 0.306, 0.6313, 0.5959], ["O", "1a", 0.2971, 0.6738, 0.3509], ["O", "1a", 0.5004, 0.7398, 0.82], ["O", "1a", 0.8732, 0.1052, 0.3417], ["O", "1a", 0.9404, 0.0006, 0.8912], ["N", "1a", 0.5512, 0.83, 0.6791], ["N", "1a", 0.9129, 0.8977, 0.0241]], "relaxed_in": "r²SCAN+rVV10", "starting_structure": "a measured one from the Crystallography Open Database"}, "values": {"r²SCAN_gap_without_the_coupling_eV": 5.19, "r²SCAN_gap_with_the_coupling_eV": 5.19, "valence_top_at": "zone-boundary point k = (0, 0.5, 0)", "conduction_bottom_at": "near k = (−0.5, 0.42, 0.17)", "valence_spin_splitting_meV": 0, "valence_spin_splitting_coefficient_α_eV_Å": "under 0.05", "conduction_spin_splitting_meV": 0, "conduction_spin_splitting_coefficient_α_eV_Å": "under 0.05"}, "ground_state": {"method": "r²SCAN+rVV10", "program": "dft", "energy_above_hull_meV_per_atom": 133, "magnetic_order": "none"}, "notes_on_the_results": {"notes": ["Without the coupling, neither edge is a threefold level that lies clear of the other bands, so no split-off energy is given.", "Spins at the valence edge: the band's two branches lie within 1 meV of each other. Near the zone-boundary point k = (0, 0.5, 0) they have no splitting that is linear in k, or one with a coefficient under 0.05 eV Å.", "Spins at the conduction edge: the band's two branches lie within 1 meV of each other. Near the zone-boundary point k = (0.5, −0.5, 0) they have no splitting that is linear in k, or one with a coefficient under 0.05 eV Å.", "The remaining notes are on the crystal's structure and ground state.", "Its volume ends 10% smaller than in the measured structure from which it began. The calculation leaves out thermal and zero-point expansion."]}, "run_times": {"this_property": ["r²SCAN single point, 2 runs (76 atoms): 11 s (16 k-points) and 4.2 min (72 k-points) on 16 vCPUs (Intel Xeon).", "r²SCAN single point with band energies, 2 runs (76 atoms, 16 k-points): 49 s (bands at 46 k-points) and 75 s (bands at 53 k-points) on 16 vCPUs (Intel Xeon).", "r²SCAN+SOC single point with band energies (76 atoms, 16 k-points, with a search for the band edges over many further k-points): 2.1 min on 16 vCPUs (AMD EPYC).", "Together these used 2.3 vCPU-hours."]}}